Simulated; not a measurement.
{"formula": "BaZnOS", "space_group": "Cmcm", "property": "large polarons", "method": {"name": "r²SCAN, by Fröhlich's model and Feynman's solution of it, from the band masses, the Born charges and the vibrations at Γ", "program": "dft", "known_error": "In our tests on six simple semiconductors and halides, the electrons' coupling lay within 20% of the value that follows from measurements in five (listed by Devreese, arXiv:cond-mat/0004497) and was half of it in CuCl (whose measured phonon we took from memory), and holes, edges of d or f bands and compounds of Pb, Bi or Po weren't tested."}, "notes": ["Masses are in electron masses, at the polar phonons' energy from each band edge, and α is the Fröhlich coupling. The model leaves out short-range forces, which can trap a carrier whatever its α.", "Here k is in the reciprocal vectors of the cell that is given.", "The remaining notes are on the crystal's structure and ground state.", "The gap in r²SCAN is typically 20 to 30% too narrow, by our tests."], "structure": {"cell": {"a": 3.955, "b": 12.904, "c": 6.125}, "sites": [["Ba", "4c", 0, 0.3926, 0.25], ["Zn", "4c", 0, 0.0971, 0.25], ["O", "4a", 0, 0, 0], ["S", "4c", 0, 0.6918, 0.25]], "relaxed_in": "r²SCAN", "starting_structure": "a measured one from the Crystallography Open Database"}, "values": {"electron_frohlich_coupling": 1.92, "electron_polaron_binding_meV": 77, "electron_polaron_mass_m_e": 0.65, "hole_frohlich_coupling": 2.62, "hole_polaron_binding_meV": 106, "hole_polaron_mass_m_e": 1.6, "mean_longitudinal_polar_phonon_meV": 39}, "ground_state": {"method": "r²SCAN", "program": "dft", "energy_above_hull_meV_per_atom": 0, "magnetic_order": "none"}, "notes_on_the_results": {"notes": ["ε∞ is 4.76 and ε₀ is 15.2, and 1/ε∞ − 1/ε₀, as a mean over directions, is 0.144. The longitudinal polar modes that screen most lie between 23 and 67 meV.", "Electrons, at the zone-boundary point k = (0, 1, 0): the conductivity mass is 0.43, and α uses ⟨√m⟩² = 0.48. Summed over the polar modes, α is 1.92, and with a mean phonon of 39 meV the length √(ħ/2mω) is 14.3 Å. The polaron is bound by 76.6 meV, and its mass is 0.65. With the band's anisotropy, the coupling is taken to add to the polaron's mass as α = 2.13 would in a round band. By direction and band, the masses run from about 0.24 to 0.95 or more, so one mass stands for them only roughly.", "Holes, at Γ: the conductivity mass is 0.78, and α uses ⟨√m⟩² = 0.94. Summed over the polar modes, α is 2.62, and with a mean phonon of 39 meV the length √(ħ/2mω) is 10.2 Å. The polaron is bound by 106 meV, and its mass is 1.6. With the band's anisotropy, the coupling is taken to add to the polaron's mass as α = 3.40 would in a round band. By direction and band, the masses run from about 0.35 to 2.1 or more, so one mass stands for them only roughly."]}, "run_times": {"this_property": ["r²SCAN DFPT Γ-point phonons, permittivity and Born charges with their ground state (8 atoms, 120 k-points, 480-point k-mesh for the field's response in a reduced basis): 3.2 min on 16 vCPUs (Intel Xeon).", "r²SCAN single point with band energies, 2 runs (8 atoms, 60 k-points, bands at 56 k-points): 9 s each on 4 vCPUs (Intel Xeon).", "Together these used 52 vCPU-minutes."]}}